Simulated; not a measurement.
{"formula": "Ta2Rh6B", "space_group": "Fm-3m", "property": "plasma frequency and Fermi velocity", "method": {"name": "r²SCAN", "program": "The DFT code and BoltzTraP2 26.3.1", "known_error": "In our tests on 28 metals, its plasma frequencies missed the measured ones by 13% in the median and were mostly too high, most of all in the magnets Fe and FeSn, at 1.7 and 2.6 times the measured."}, "notes": ["BoltzTraP2 interpolated the bands from 72 irreducible k-points. The sums over the Fermi surface are at 300 K, without spin–orbit coupling. The plasma frequency is Drude's, unscreened. All electrons are taken to have one mean free path λ, which isn't calculated. Correlations that make electrons heavier are left out."], "structure": {"cell": {"a": 7.904}, "sites": [["Ta", "8c", 0.25, 0.25, 0.25], ["Rh", "24e", 0.2568, 0, 0], ["B", "4a", 0, 0, 0]], "relaxed_in": "r²SCAN", "starting_structure": "a calculated one, made by putting other elements into a structure from the Materials Project or the Crystallography Open Database and relaxing it with the learned potential PET-OMat"}, "values": {"plasma_frequency_eV": 3.15, "rms_fermi_velocity_1e5_m_per_s": 3.1, "resistivity_times_mean_free_path_1e-16_ohm_m2": 16.5}, "ground_state": {"method": "r²SCAN", "program": "dft", "energy_above_hull_meV_per_atom": 3, "magnetic_order": "none"}, "notes_on_the_results": {"notes": ["On their own k-mesh, these sums have 0.54 states per eV and atom at the Fermi level."]}, "run_times": {"this_property": ["r²SCAN single point with band energies, 2 runs (9 atoms, 7×7×7 k-mesh): 9 s (bands at 35 k-points) and 11 s (bands at 72 k-points) on 4 vCPUs (AMD EPYC).", "r²SCAN single point with band energies (9 atoms, 7×7×7 k-mesh, bands at 320 k-points): 14 s on 16 vCPUs (AMD EPYC).", "BoltzTraP2, band interpolation and Boltzmann transport, 2 runs (9 atoms, 11 bands): 6 s (35 irreducible k-points) and 9 s (72 irreducible k-points) on 4 vCPUs (AMD EPYC).", "Together these used 6.1 vCPU-minutes."]}}